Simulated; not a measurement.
{"formula": "Hf2SnC", "space_group": "P6_3/mmc", "property": "the elastic constants, and the bulk, shear and Young's moduli, in HSE06+D3", "method": {"name": "small strains in HSE06, starting from the crystal as relaxed in HSE06+D3", "program": "dft", "run_in": "HSE06+D3", "as_run": ["The DFT code strained the relaxed crystal in HSE06+D3. Its stresses are corrected for a coarse k-mesh by runs of r²SCAN+rVV10. r²SCAN has next to no gap there, so that correction is rough."], "in_general": "The crystal is relaxed in HSE06, with D3 dispersion if its ground state is in HSE06+D3 or has layers, chains or molecules, and strained slightly along each independent direction, in its magnetic order. Each cell's atoms are relaxed on a coarse k-mesh, and r²SCAN's change of stress on a fine one corrects for that, except in magnetic, correlated or nearly gapless insulators. The moduli are Hill's means at 0 K. The DFT code relaxes the crystal and each strained cell's atoms, and gives the stresses. Our own scripts combine them and fit the constants.", "caveats": ["Those differ slightly, which adds to the error of any difference between the runs, and can by itself fail a check."]}, "caution": "Some of these results are doubtful; see the notes after them.", "structure": {"cell": {"a": 3.268, "c": 14.388}, "sites": [["Hf", "4f", "1/3", "2/3", 0.586], ["Sn", "2c", "1/3", "2/3", 0.25], ["C", "2a", 0, 0, 0]], "relaxed_in": "HSE06+D3", "starting_structure": "a calculated one from the Materials Project"}, "values": {"bulk_modulus_in_HSE06+D3_in_GPa": 163, "shear_modulus_in_HSE06+D3_in_GPa": 108, "Young's_modulus_in_HSE06+D3_in_GPa": 266}, "notes_on_the_results": {"notes": ["The DFT code strained the relaxed crystal in HSE06+D3. Its stresses are corrected for a coarse k-mesh by runs of r²SCAN+rVV10. r²SCAN has next to no gap there, so that correction is rough.", "Elastic constants in GPa (atoms relaxed under strains of about 2%, x along a and y in the plane of a and b): C₁₁ = 295, C₁₂ = 72.9, C₁₃ = 113, C₃₃ = 285, C₄₄ = 123.", "A polycrystal, by Hill's mean: bulk modulus 163 GPa, shear modulus 108 GPa, Young's modulus 266 GPa, Poisson's ratio 0.23.", "With 162 k-points on the coarse mesh in place of 128, the bulk and shear moduli are 164 and 111 GPa, and single strains' stiffnesses move by up to 7%.", "Held at the hybrid's lattice and not its own, and with its atoms relaxed, r²SCAN+rVV10 gives a bulk modulus of 174 GPa and a shear modulus of 106 GPa."], "on_the_method": {"caveats": ["With 162 k-points on the coarse mesh in place of 128, the bulk and shear moduli are 164 and 111 GPa, and single strains' stiffnesses move by up to 7%."]}}, "run_times": {"this_calculation": ["r²SCAN+rVV10 relaxation in a fixed cell for the elastic constants, 5 runs (8 atoms, 2,205 k-points): from 28 s (3 steps) to 4.7 min (5 steps) on 16 vCPUs, summing to 8.9 min.", "HSE06+D3 relaxation in a fixed cell for the elastic constants, 4 runs (8 atoms, 128 k-points, 3 steps): 1.9 to 3.0 min each on 16 vCPUs, summing to 10 min.", "r²SCAN+rVV10 single point for the elastic constants, 8 runs (8 atoms): from 5 s (128 k-points) to 7 s (162 k-points) on 4 vCPUs (AMD EPYC), summing to 48 s.", "r²SCAN+rVV10 single point for the elastic constants, 4 runs (8 atoms, 2,205 k-points): 6 to 69 s each on 16 vCPUs, summing to 2.1 min.", "HSE06+D3 single point for the elastic constants, 4 runs (8 atoms, 162 k-points): 35 s to 3.3 min each on 16 vCPUs, summing to 6.7 min.", "Together these used 7.4 vCPU-hours."]}}